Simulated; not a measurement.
{"material": "amorphous SiO₂/largely crystalline HfO₂ with an oxide layer of 75% Zr and 25% Ta", "family": "dipole layers between amorphous silica and largely crystalline hafnia", "design": {"dopant": "Zr", "codopant": "Ta", "share": 25}, "added_cations_1e14_per_cm2": {"Ta": 1.81, "Zr": 5.44}, "method": "Learned potentials made this structure. NEP89 quenched the two films, and PET-MAD relaxed them, and then, with every mass set to 25 u, melted the middle of the stack at 5000 K, held it at 3200 K for 4.5 ps, cooled it to 1400 K in 9 ps and then to 100 K, and relaxed it. r²SCAN at 500 eV (PAW, Γ point, dipole correction) then relaxed it for up to 12 steps, towards 0.12 eV/Å. Atoms tagged 0 stayed where the potentials put them, and those tagged 2 moved as one body. The undoped stacks' and crystalline oxides' values were calculated beforehand in the DFT code, with the same PAW files. A threshold shift is the vacuum step of a blank, which is the same stack with a layer of HfO₂, less this stack's.", "check_against_measurements": "This method missed its check: for six elements, differences between mean shifts were 0.32 V off, where 0.25 was allowed and predicting no change gives 0.44. That supports a large change's direction, and not its size. The other quantities are unchecked. No measured shift was compared for Zr.", "limits": "There is no silicon channel, gate metal or fixed charge, and the layer was put at the interface by hand. The potentials have no explicit long-range electrostatics. PET-MAD's energies favour large dipoles more than r²SCAN's do, so it probably exaggerates differences between layers. The slab's free faces can set its gap. The melt's height is fixed by an assumed volume for each oxide, which the added thickness mostly repeats.", "note": "This is one small glass. Its step scatters from glass to glass by 0.6 to 1.2 V, depending on the layer, so only the mean of many is a prediction. A state's shares are as the DFT code divides it among the atoms, and another division would give other shares.", "zero_of_the_shifts": "The blank only adds HfO₂ to HfO₂, which should shift nothing, yet its vacuum step lies 0.26 ± 0.05 V from that of the stack with no layer, for an unknown cause. So the zero of these shifts is unsure by about that much, and those from the blank were mostly more negative than the measured ones. This layer's mean shift is negative from the blank and positive from the stack with no layer, so the calculation doesn't show which way it moves a threshold.", "threshold_shift_of_all_cells_V": {"mean": -0.126, "standard_error": 0.059, "cells": 127, "mean_from_the_stack_with_no_layer": 0.139}, "r2SCAN": {"vacuum_step_hafnia_less_silica_eV": -1.753, "slab_gap_eV": 4.176, "highest_filled_state_shares": {"O": 0.95, "Si": 0.0, "Hf": 0.05, "Ta": 0.0, "Zr": 0.0}, "lowest_empty_state_shares": {"O": 0.34, "Si": 0.01, "Hf": 0.05, "Ta": 0.44, "Zr": 0.17}, "threshold_shift_V": 0.057, "largest_force_left_eV_per_angstrom": 0.058, "dopants": {"Ta": {"effective_coordination_number": 4.77, "oxygen_bond_angstrom": 1.917, "share_of_its_oxygens_on_Si": 0.22, "share_of_its_oxygens_on_Hf": 0.56}, "Zr": {"effective_coordination_number": 4.58, "oxygen_bond_angstrom": 2.034, "share_of_its_oxygens_on_Si": 0.57, "share_of_its_oxygens_on_Hf": 0.26}}, "Si_O_Si_bridges": 40, "oxygens_on_one_Si": 16, "O_O_bonds": 0}, "structure_from_the_learned_potentials": {"cell_angstrom": [10.5, 10.5, 29.0], "elements": "O O O O O Si Si O O O O O O O Si O O Si O O O Si Si Si Si O O Si O O O Si O Si O O O O O O O Si O O O Si O Si O O Si Si O O Si O Si O O Si Si O O O Si O Si O O Si O Si O O O O Hf Hf O Hf Hf O O O O O O O O Hf O O Hf Hf O Hf O Hf Hf O O O Hf O Hf Hf O Hf O Hf O O O O Hf O Hf Hf O Hf O Hf O Hf O O O O O O O O O O O O O O O Hf Hf Hf O O O O O O O O O Ta O Zr Ta Zr O O O O Zr Zr O O Zr O Zr O O", "tags": "0001000011000001111000010111010011111001001001101011111011010011100111102112122122111112222121222111112112221121221212221112111222121122212121121111111111111111111111111", "positions_angstrom": [[8.595, 2.858, 5.013], [7.49, 2.323, 7.323], [4.572, 2.184, 7.608], [5.661, 7.475, 12.064], [8.938, 7.068, 8.264], [7.246, 3.088, 5.914], [4.482, 1.883, 6.018], [7.182, 4.684, 6.197], [7.581, 3.57, 11.551], [5.549, 0.009, 8.558], [0.291, 10.341, 7.678], [3.583, 8.041, 5.561], [9.866, 8.601, 5.971], [5.073, 6.066, 6.125], [10.054, 2.414, 5.615], [10.133, 4.669, 11.343], [2.22, 5.53, 11.749], [4.935, 1.487, 9.006], [3.586, 0.736, 9.653], [5.875, 2.416, 5.334], [7.478, 7.368, 6.163], [3.532, 6.531, 6.165], [8.811, 2.454, 8.245], [5.841, 8.555, 10.889], [6.568, 6.095, 6.7], [8.804, 3.723, 9.226], [10.077, 1.832, 14.051], [10.378, 3.258, 14.714], [2.935, 6.519, 7.686], [3.38, 4.64, 9.631], [10.207, 0.818, 5.277], [3.209, 9.513, 6.149], [2.993, 3.032, 11.88], [10.407, 8.888, 11.491], [1.279, 9.463, 12.169], [0.65, 2.678, 16.099], [8.972, 1.137, 9.182], [2.65, 5.409, 5.352], [6.499, 6.269, 8.321], [5.732, 2.483, 9.989], [4.184, 0.282, 5.773], [2.167, 3.931, 5.892], [1.055, 5.829, 9.438], [8.343, 9.506, 7.79], [10.048, 2.59, 7.225], [7.666, 6.852, 9.275], [2.769, 8.667, 17.866], [9.527, 10.202, 8.687], [8.04, 5.879, 10.476], [0.786, 3.398, 5.189], [3.387, 4.452, 11.24], [2.253, 9.827, 13.393], [10.112, 9.394, 9.974], [4.447, 8.617, 10.018], [0.757, 5.835, 11.047], [2.064, 4.099, 7.527], [4.099, 9.802, 8.982], [6.215, 10.009, 11.538], [1.741, 9.798, 5.553], [8.667, 4.416, 10.676], [8.673, 8.107, 6.995], [3.147, 9.31, 7.751], [0.131, 7.269, 11.486], [6.789, 10.377, 16.552], [6.262, 1.172, 15.613], [3.262, 2.797, 5.488], [2.335, 5.307, 8.598], [7.111, 8.199, 9.944], [5.011, 4.555, 11.58], [5.978, 3.225, 11.438], [9.195, 9.483, 12.387], [0.245, 10.005, 6.087], [3.95, 2.753, 23.92], [4.885, 2.749, 20.332], [1.712, 4.123, 19.368], [1.508, 2.752, 23.981], [9.024, 0.904, 19.766], [2.657, 4.502, 23.555], [9.158, 8.001, 21.966], [1.19, 9.898, 18.671], [0.069, 6.251, 22.456], [9.198, 9.757, 23.917], [5.04, 6.234, 20.363], [4.948, 4.77, 18.278], [9.511, 9.858, 15.492], [5.438, 7.975, 18.48], [2.675, 6.463, 19.513], [9.198, 2.756, 23.919], [6.756, 2.754, 23.974], [2.656, 1.001, 23.554], [6.437, 1.004, 22.156], [7.902, 6.487, 19.856], [7.903, 4.503, 23.548], [3.653, 4.636, 19.833], [1.508, 9.75, 23.979], [0.071, 2.753, 22.45], [9.16, 1.01, 21.963], [1.86, 2.76, 17.849], [3.736, 0.95, 19.842], [7.907, 9.596, 19.998], [9.044, 4.102, 15.171], [1.934, 0.602, 16.934], [2.657, 8.0, 23.556], [0.841, 4.337, 14.032], [1.076, 6.038, 18.297], [5.319, 6.254, 22.446], [6.433, 4.504, 22.157], [7.904, 8.003, 23.548], [7.956, 8.421, 17.69], [5.897, 2.868, 18.363], [3.91, 1.004, 21.969], [3.5, 3.668, 14.756], [6.757, 6.254, 23.972], [3.95, 9.756, 23.926], [9.209, 8.033, 19.796], [3.908, 8.008, 21.969], [3.84, 8.102, 19.772], [7.906, 1.004, 23.546], [1.185, 1.003, 22.165], [0.072, 9.751, 22.45], [0.229, 8.002, 18.434], [9.034, 4.602, 19.881], [2.62, 9.68, 20.153], [5.319, 2.753, 22.447], [4.874, 8.459, 15.763], [10.404, 6.198, 20.269], [9.792, 2.758, 20.192], [1.183, 4.504, 22.169], [1.51, 6.251, 23.987], [3.953, 6.254, 23.923], [10.392, 9.784, 20.346], [6.758, 9.754, 23.974], [7.142, 1.306, 18.992], [5.165, 9.82, 20.326], [9.154, 4.51, 21.964], [3.906, 4.508, 21.966], [9.198, 6.253, 23.928], [7.396, 5.75, 16.955], [1.185, 7.998, 22.168], [6.464, 9.796, 18.602], [5.319, 9.754, 22.451], [6.367, 6.161, 18.621], [10.02, 0.516, 18.108], [6.435, 8.005, 22.157], [6.315, 2.514, 16.488], [0.474, 6.262, 16.216], [4.708, 0.878, 15.145], [9.793, 4.957, 17.999], [4.631, 0.226, 18.064], [5.605, 2.191, 12.62], [8.631, 7.196, 15.19], [8.017, 8.877, 15.815], [1.819, 1.372, 19.378], [0.591, 0.609, 15.365], [9.114, 5.65, 16.207], [2.283, 5.217, 15.108], [3.76, 2.58, 18.222], [1.844, 9.378, 14.927], [7.33, 1.188, 14.416], [6.929, 8.998, 14.169], [3.782, 2.218, 13.542], [7.541, 10.446, 12.889], [7.256, 4.116, 19.155], [2.142, 0.945, 13.728], [4.825, 7.875, 13.839], [3.758, 9.375, 13.112], [3.65, 9.794, 16.444], [2.289, 4.785, 17.091], [3.461, 6.556, 14.283]]}, "structure_after_r2SCAN": {"cell_angstrom": [10.5, 10.5, 29.0], "elements": "O O O O O Si Si O O O O O O O Si O O Si O O O Si Si Si Si O O Si O O O Si O Si O O O O O O O Si O O O Si O Si O O Si Si O O Si O Si O O Si Si O O O Si O Si O O Si O Si O O O O Hf Hf O Hf Hf O O O O O O O O Hf O O Hf Hf O Hf O Hf Hf O O O Hf O Hf Hf O Hf O Hf O O O O Hf O Hf Hf O Hf O Hf O Hf O O O O O O O O O O O O O O O Hf Hf Hf O O O O O O O O O Ta O Zr Ta Zr O O O O Zr Zr O O Zr O Zr O O", "tags": "0001000011000001111000010111010011111001001001101011111011010011100111102112122122111112222121222111112112221121221212221112111222121122212121121111111111111111111111111", "positions_angstrom": [[8.595, 2.858, 5.013], [7.49, 2.323, 7.323], [4.572, 2.184, 7.608], [5.594, 7.409, 12.05], [8.938, 7.068, 8.264], [7.246, 3.088, 5.914], [4.482, 1.883, 6.018], [7.182, 4.684, 6.197], [7.522, 3.56, 11.556], [5.541, 0.001, 8.577], [0.291, 10.341, 7.678], [3.583, 8.041, 5.561], [9.866, 8.601, 5.971], [5.073, 6.066, 6.125], [10.054, 2.414, 5.615], [10.092, 4.612, 11.33], [2.156, 5.476, 11.762], [4.907, 1.475, 9.006], [3.561, 0.719, 9.646], [5.875, 2.416, 5.334], [7.478, 7.368, 6.163], [3.532, 6.531, 6.165], [8.811, 2.454, 8.245], [5.793, 8.503, 10.892], [6.568, 6.095, 6.7], [8.757, 3.72, 9.223], [9.968, 1.74, 14.014], [10.241, 3.174, 14.684], [2.935, 6.519, 7.686], [3.366, 4.641, 9.646], [10.207, 0.818, 5.277], [3.209, 9.513, 6.149], [2.935, 2.982, 11.865], [10.327, 8.818, 11.47], [1.194, 9.397, 12.142], [0.506, 2.6, 16.068], [8.982, 1.139, 9.182], [2.65, 5.409, 5.352], [6.499, 6.269, 8.321], [5.685, 2.472, 10.001], [4.184, 0.282, 5.773], [2.167, 3.931, 5.892], [1.036, 5.798, 9.431], [8.343, 9.506, 7.79], [10.048, 2.59, 7.225], [7.663, 6.851, 9.276], [2.631, 8.61, 17.845], [9.527, 10.202, 8.687], [8.018, 5.869, 10.476], [0.786, 3.398, 5.189], [3.335, 4.414, 11.25], [2.16, 9.729, 13.372], [10.066, 9.359, 9.965], [4.412, 8.586, 10.007], [0.708, 5.782, 11.032], [2.064, 4.099, 7.527], [4.09, 9.79, 8.986], [6.134, 9.952, 11.572], [1.741, 9.798, 5.553], [8.616, 4.395, 10.677], [8.673, 8.107, 6.995], [3.147, 9.31, 7.751], [0.057, 7.204, 11.467], [6.671, 10.299, 16.556], [6.156, 1.091, 15.614], [3.262, 2.797, 5.488], [2.335, 5.307, 8.598], [7.084, 8.184, 9.961], [4.949, 4.515, 11.625], [5.923, 3.193, 11.459], [9.11, 9.38, 12.378], [0.245, 10.005, 6.087], [3.784, 2.704, 23.909], [4.745, 2.691, 20.319], [1.585, 4.061, 19.348], [1.342, 2.703, 23.97], [8.88, 0.856, 19.753], [2.492, 4.453, 23.544], [8.992, 7.952, 21.956], [1.045, 9.832, 18.653], [-0.097, 6.202, 22.446], [9.032, 9.708, 23.906], [4.893, 6.177, 20.35], [4.83, 4.711, 18.268], [9.391, 9.777, 15.494], [5.3, 7.913, 18.476], [2.546, 6.4, 19.472], [9.032, 2.707, 23.908], [6.59, 2.705, 23.963], [2.49, 0.953, 23.543], [6.271, 0.955, 22.145], [7.767, 6.424, 19.864], [7.738, 4.454, 23.537], [3.522, 4.572, 19.812], [1.342, 9.701, 23.968], [-0.095, 2.704, 22.44], [8.994, 0.961, 21.952], [1.733, 2.687, 17.821], [3.596, 0.888, 19.828], [7.769, 9.542, 19.992], [8.901, 4.008, 15.136], [1.808, 0.543, 16.896], [2.491, 7.952, 23.546], [0.713, 4.251, 14.01], [0.947, 5.971, 18.277], [5.153, 6.205, 22.436], [6.267, 4.455, 22.146], [7.738, 7.954, 23.538], [7.816, 8.334, 17.711], [5.771, 2.811, 18.359], [3.744, 0.955, 21.958], [3.356, 3.526, 14.771], [6.591, 6.205, 23.961], [3.784, 9.707, 23.915], [9.062, 7.976, 19.778], [3.742, 7.959, 21.959], [3.7, 8.038, 19.753], [7.741, 0.955, 23.535], [1.02, 0.954, 22.154], [-0.094, 9.702, 22.439], [0.087, 7.938, 18.417], [8.902, 4.543, 19.873], [2.474, 9.614, 20.131], [5.154, 2.704, 22.437], [4.746, 8.394, 15.746], [10.266, 6.145, 20.255], [9.66, 2.702, 20.197], [1.018, 4.455, 22.158], [1.344, 6.202, 23.976], [3.787, 6.205, 23.912], [10.249, 9.73, 20.326], [6.592, 9.706, 23.964], [7.003, 1.245, 18.987], [5.016, 9.766, 20.312], [8.989, 4.461, 21.953], [3.74, 4.459, 21.956], [9.032, 6.204, 23.917], [7.288, 5.661, 16.966], [1.019, 7.949, 22.157], [6.332, 9.731, 18.6], [5.153, 9.706, 22.44], [6.247, 6.104, 18.618], [9.88, 0.475, 18.096], [6.269, 7.956, 22.147], [6.188, 2.43, 16.492], [0.351, 6.169, 16.203], [4.611, 0.786, 15.132], [9.67, 4.879, 17.989], [4.485, 0.152, 18.046], [5.544, 2.147, 12.63], [8.518, 7.112, 15.21], [7.902, 8.791, 15.829], [1.686, 1.302, 19.35], [0.468, 0.529, 15.326], [8.998, 5.546, 16.195], [2.175, 5.105, 15.081], [3.626, 2.521, 18.218], [1.71, 9.293, 14.898], [7.238, 1.11, 14.43], [6.835, 8.914, 14.18], [3.694, 2.122, 13.514], [7.476, 10.366, 12.909], [7.124, 4.057, 19.165], [2.06, 0.848, 13.698], [4.748, 7.756, 13.83], [3.66, 9.25, 13.111], [3.517, 9.724, 16.42], [2.168, 4.698, 17.073], [3.392, 6.421, 14.268]]}, "run_times": ["melt and quench of 2 cells with the learned potential PET-MAD, 64 runs (169 atoms): 3,575 to 5,745 s each on 4 vCPUs (AMD EPYC).", "r²SCAN relaxation, 128 runs (169 atoms): 101 to 1,097 s each on 16 vCPUs (AMD EPYC, Intel Xeon).", "HSE06 single point, 4 runs (169 atoms): 649 to 826 s each on 16 vCPUs (AMD EPYC, Intel Xeon)."]}